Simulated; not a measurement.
{"formula": "TiH2I3", "space_group": "P6_3/mmc", "property": "refractive index and optical absorption", "method": {"name": "r²SCAN+U+rVV10 by independent particles, moved to HSE06's gap, without excitons, local fields, phonons or spin–orbit coupling", "program": "dft", "known_error": "We have no test on magnets, and in our tests on 54 other crystals with direct gaps over 1.2 eV, it missed the refractive index measured below the gap by 3% on average."}, "notes": ["HSE06 can hold up moments and open a false gap in a compound that is really a metal, as many with one d electron or a mixed valence are.", "The onsets share the error of HSE06's gap. In our tests on 44 magnetic insulators of 3d metals, HSE06 missed the measured gap, mostly an edge of absorption, by 0.7 eV on average, and was usually too wide.", "The remaining notes are on the crystal's structure and ground state.", "In our tests on five chlorides and bromides, the gap in r²SCAN with a U was up to 1.5 eV too narrow.", "r²SCAN+U+rVV10 can choose the wrong magnetic order, or give one to a crystal that really has none.", "A U can give moments to a compound with one d electron that really has none, as it does the metal SrVO₃, and VO₂, whose ions really pair."], "caution": "Some of these results are doubtful; see the notes after them.", "values": {"refractive_index_at_long_wavelengths": 2.1, "electronic_permittivity": 4.39, "refractive_index_at_589_nm": 2.29, "refractive_index_at_589_nm_by_polarisation": {"across c": 2.23, "along c": 2.42}, "birefringence_at_long_wavelengths": 0.142, "birefringence_at_589_nm": 0.198, "abbe_number": null, "onset_of_direct_absorption_at_1_per_μm_eV": 2.3, "onset_above_band_gap_eV": 0.13, "onset_of_direct_absorption_at_10_per_μm_eV": 2.82, "direct_absorption_at_589_nm_per_μm": 0, "efficiency_of_an_ideal_solar_cell_0.5_μm_thick_by_direct_absorption_percent": 13.0}, "structure": {"cell": {"a": 8.06, "c": 6.636}, "sites": [["Ti", "2a", 0, 0, 0], ["H", "4f", "1/3", "2/3", 0.1938], ["I", "6h", 0.8372, 0.6744, 0.25]], "relaxed_in": "r²SCAN+U+rVV10 (U = 1.4 eV on Ti)", "starting_structure": "a calculated one from the Alexandria database"}, "ground_state": {"method": "r²SCAN+U+rVV10", "program": "dft", "energy_above_hull_meV_per_atom": 32, "magnetic_order": "antiferromagnetic", "kind_of_order_is_decided_in_this_method": false}, "notes_on_the_results": {"notes": ["Every transition is moved up by 0.77 eV, which makes the least direct gap 2.17 eV, as in HSE06. That is also its band gap.", "The transition across r²SCAN+U+rVV10's least direct gap is forbidden or nearly so: its Kane energy 2|p|²/m is under 0.01 eV. The first transition at that point whose mean Kane energy is 1 eV or more lies 0.78 eV higher.", "Some polarisation reaches 1 per μm at 2.27 eV, and at 2.72 eV all of them do, a spread of 0.45 eV. By axis, it is first reached at 2.27 eV across c and 2.72 eV along c. In between, the strongest absorption falls back to 1.1 per μm, at 2.48 eV.", "Up to 9 eV, the mean ε₂, smoothed by 0.1 eV, has peaks of 2.8 at 3.0 eV, 3.6 at 3.6 eV, 4.8 at 4.1 eV and 3.5 at 4.9 eV.", "The mean index rises by 0.2304 from 656 to 486 nm, for an Abbe number of 5.6, which doesn't count, since the crystal absorbs at or near those wavelengths.", "Sunlight (AM1.5G) offers 11.1 mA/cm² above the band gap of 2.17 eV, of which a film 500 nm thick on a mirror, with no reflection at its front, absorbs 7.6. With only the radiative loss of a perfect absorber with that gap, a film's efficiency would be 13.0%.", "In a magnet one shift for all transitions is crude, and those within an ion's own shell, which colour many such crystals, are missing. Its magnetic order, with its orbitals, has less symmetry than the given structure, and so adds to any difference between polarisations. Domains, or warmth, would average that part out. Local fields would lower the index and the absorption most for light polarised perpendicular to its chains. If p, d or f levels of I form a band edge, spin–orbit coupling mixes them, which can brighten a weak or forbidden transition, though not one that parity forbids, and can shrink the spread between polarisations.", "The order of its spins splits polarisations that the given structure makes alike, so the spread of the onsets is unsure, and the birefringence may owe something to that order.", "Spin–orbit coupling, which is left out, narrows the band gap by an estimated 0.07 eV, and may move the onsets by as much. The absorption at 589 nm could then be much stronger.", "The remaining notes are on the crystal's structure and ground state.", "The magnetic order is undecided, since the states that were compared may fill their orbitals differently."]}, "run_times": {"this_property": ["HSE06 single point with band energies (24 atoms, 18 k-points, bands at 6 k-points, spin-polarised): 2.4 min on 32 vCPUs (Intel Xeon).", "r²SCAN+U+rVV10 single point with independent-particle optics (24 atoms, 60 k-points, 30-point k-mesh for the optics, 280 bands, k·p interpolation between the k-points, spin-polarised): 3.3 min on 16 vCPUs (Intel Xeon).", "r²SCAN+U+rVV10 single point with independent-particle optics (24 atoms, 60 k-points, 1 k-point for the optics, 59 empty bands, spin-polarised): 82 s on 16 vCPUs (Intel Xeon).", "Together these used 2.5 vCPU-hours."]}}